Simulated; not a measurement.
{"formula": "Rb2BaLaF8", "space_group": "I-4m2", "property": "magnetic ground state among collinear orders", "method": {"name": "r²SCAN", "program": "dft", "known_error": "On oxides and halides that come out as metals without a U in our tests, it told rightly whether a magnet has a net moment or is an antiferromagnet in 25 of 44, and gave moments to 32 of 38 that have no magnetic order. Its competing phases and elements may have used any of our builds. Put on one zero, their energies agreed within 0.13 meV per atom in nine of ten, but about one magnetic run in fifty ended in another state."}, "notes": ["The moments are spins alone, and a site's is that within a sphere whose radius is about 0.4 of its atom's shortest bond.", "r²SCAN can give a metal moments that are too large, or that the real one lacks, and can choose the wrong order."], "caution": "Some of these results are doubtful; see the notes after them.", "structure": {"cell": {"a": 6.259, "c": 12.201}, "sites": [["Rb", "2a", 0, 0, 0], ["Rb", "2c", 0, 0.5, 0.25], ["Ba", "2b", 0, 0, 0.5], ["La", "2d", 0, 0.5, 0.75], ["F", "16j", 0.2108, 0.2663, 0.6324]], "relaxed_in": "r²SCAN", "starting_structure": "a calculated one from the Alexandria database"}, "values": {"magnetic_order": "ferromagnetic", "kind_of_order_is_decided_in_this_method": false, "net_moment_μB_per_formula_unit": 1.0, "magnetisation_T": 0.049, "site_moments_μB": {"F": 0.13}, "spin_polarisation_at_fermi_level_percent": -100, "whole_band_gap_of_the_insulating_spin_eV": 7.72, "list_of_orders": [{"order": "parallel spins", "energy_meV_per_magnetic_atom": 0}, {"order": "no moments", "energy_meV_per_magnetic_atom": 11.9}]}, "ground_state": {"method": "r²SCAN", "program": "dft", "energy_above_hull_meV_per_atom": 80}, "notes_on_the_results": {"notes": ["By their coarse meshes of k-points, the list's energies can be several meV off.", "The polarisation is averaged over about 0.1 eV, and is negative since it favours the minority spin.", "The magnetic order is undecided, since the lowest states are too close to rank with confidence. One of them has a net moment of 0.6 μB per formula unit, and the values are for another.", "No state is clearly lower than this one, of those found from seven collinear starts. The list's distances and energies, per F, are from rougher runs with fewer k-points, on the structure relaxed from parallel spins. With the two compared states relaxed and with the full k-points, the best other state lies 11.3 meV per F higher. One rougher run, whose opposed spins are slight within the atomic spheres, ended 1.4 meV per F above parallel spins, and isn't counted among the other states. So parallel spins may lead by less or not at all.", "The ground state's Fermi level lies less than 0.1 eV below a gap of about 7.4 eV, with 1 hole between them for every 12 atoms. It is a half-metal, with its gap in the majority spin. The crystal's carriers and moments are those of holes in its anions' p bands. A functional without exact exchange spreads such holes too far, and so can a hybrid on the same symmetric structure. A real crystal would probably trap them, on single anions or in bonds between two, and not be a magnetic metal."]}}